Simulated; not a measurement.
{"formula": "La2HfO5", "space_group": "Pnma", "property": "refractive index and optical absorption", "method": {"name": "r²SCAN by independent particles, moved to HSE06's gap, without excitons, local fields, phonons or spin–orbit coupling", "program": "dft", "known_error": "In our tests on 54 crystals with direct gaps over 1.2 eV, it missed the refractive index measured below the gap by 3% on average, while Abbe numbers were about a quarter too high, and absorption near the edge was often only half the measured."}, "notes": ["r²SCAN misplaces the f levels of La, so the transitions from or to them are unreliable.", "The remaining notes are on the crystal's structure and ground state.", "The gap in r²SCAN is typically 20 to 30% too narrow, by our tests."], "structure": {"cell": {"a": 11.179, "b": 3.945, "c": 11.897}, "sites": [["La", "4c", 0.1101, 0.25, 0.2212], ["La", "4c", 0.1324, 0.25, 0.5629], ["Hf", "4c", 0.179, 0.25, 0.8821], ["O", "4c", 0.0118, 0.25, 0.8403], ["O", "4c", 0.2304, 0.25, 0.046], ["O", "4c", 0.2642, 0.25, 0.3857], ["O", "4c", 0.2632, 0.25, 0.7327], ["O", "4c", 0.4966, 0.25, 0.1023]], "relaxed_in": "r²SCAN", "starting_structure": "a calculated one from the Materials Project"}, "values": {"refractive_index_at_long_wavelengths": 1.94, "electronic_permittivity": 3.78, "refractive_index_at_589_nm": 1.98, "refractive_index_at_589_nm_by_polarisation": {"along a": 1.98, "along b": 1.98, "along c": 1.97}, "birefringence_at_long_wavelengths": 0.009, "birefringence_at_589_nm": 0.009, "abbe_number": 42, "onset_of_direct_absorption_at_1_per_μm_eV": 5.83, "onset_above_band_gap_eV": 0.26, "onset_of_direct_absorption_at_10_per_μm_eV": 6.04, "direct_absorption_at_589_nm_per_μm": 0, "efficiency_of_an_ideal_solar_cell_0.5_μm_thick_by_direct_absorption_percent": 0.0}, "ground_state": {"method": "r²SCAN", "program": "dft", "energy_above_hull_meV_per_atom": 30, "magnetic_order": "none"}, "notes_on_the_results": {"notes": ["Every transition is moved up by 0.97 eV, which makes the least direct gap 5.61 eV, as in HSE06. The band gap in HSE06 is 5.57 eV, and without phonons nothing is absorbed between the two.", "The transition across r²SCAN's least direct gap, at Γ, is forbidden or nearly so: its Kane energy 2|p|²/m is under 0.01 eV. The first transition at that point whose mean Kane energy is 1 eV or more lies 0.29 eV higher.", "The polarisations' onsets lie close together: their spread, from where one reaches 1 per μm to where all do, is 0.05 eV.", "Up to 13 eV, the mean ε₂, smoothed, has a peak of 5.8 at 10.2 eV.", "The onsets share the error of HSE06's gap. In our tests on crystals other than halides to which it gave 4 to 6 eV, HSE06 missed 14 measured band gaps by 0.4 eV on average, nearly always too narrow, and 28 edges of absorption by as much, either way."]}, "run_times": {"this_property": ["HSE06 single point with band energies (32 atoms, 12 k-points, bands at 7 k-points): 61 s on 16 vCPUs (AMD EPYC).", "r²SCAN single point with independent-particle optics (32 atoms, 32 k-points, 223 empty bands): 16 min on 16 vCPUs (Intel Xeon).", "r²SCAN single point with independent-particle optics (32 atoms, 32 k-points, 1 k-point for the optics, 181 empty bands): 80 s on 4 vCPUs (AMD EPYC).", "Together these used 4.6 vCPU-hours."]}}